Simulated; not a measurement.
{"formula": "SrNiO3", "space_group": "P6_3/mmc", "property": "point defect", "of": {"defect": "Ni vacancy"}, "method": {"name": "r²SCAN supercell at one k-point, searched from several starting structures in PBEsol, corrected for its size, and set against HSE06's band edges", "program": "VASP 6.6.1, with our DFT code for the band edges and the permittivity, and pydefect 0.10.1 for the correction", "known_error": "This sort of defect wasn't checked systematically, but donors' levels deeper than 0.1 eV were 0.4 eV from measured ones on average, and anion vacancies' 0.6 eV; formation energies were 0.5 eV off for Schottky and Frenkel pairs, nearly all in halides, and a like calculation of neutral oxygen vacancies was 0.8 eV off."}, "notes": ["Charges from +2 to −4 were calculated, in a supercell of 80 atoms whose images lie 9.5 Å apart. There, at one mean-value k-point, away from Γ, VASP relaxed 24 defect structures with PBEsol, and then, with r²SCAN, the best at each charge that the defect held. A relaxation stops, often at its first step in the second functional, once it is predicted to gain under 4 meV more in the first or 8 meV in the second, and that gain is counted. One that runs out of steps may have up to 50 meV left. The size correction (after Kumagai and Oba) uses a static permittivity taken as 13 to over 200 by axis. In our DFT code's perturbation theory with r²SCAN a polar vibration is imaginary, at 46i cm⁻¹, so the crystal has no static permittivity of its own, and that vibration is taken as real and very soft.", "Each charge's spin was chosen at a k-point that splits degenerate levels, and in PBEsol unless another came close there, so a higher one may be the true one. Only the nearest neighbours are listed, so longer bonds may be left out. The host's Ni may turn high-spin beside a defect, which wasn't sought, so lower states may have been missed.", "The remaining notes are on the crystal's structure and ground state.", "The gap in r²SCAN is typically 20 to 30% too narrow, by our tests."], "caution": "Some of these results are doubtful; see the notes after them.", "structure": {"cell": {"a": 5.378, "c": 4.735}, "sites": [["Sr", "2c", "1/3", "2/3", 0.25], ["Ni", "2a", 0, 0, 0], ["O", "6h", 0.8461, 0.6922, 0.25]], "relaxed_in": "r²SCAN", "starting_structure": "a calculated one from the Materials Cloud three-dimensional crystals database, as copied in the data set Massive Atomic Diversity"}, "values": {"stable_charges": null, "transition_levels": null, "formation_energy_with_fermi_level_at_valence_band_top_eV": null, "formation_energy_with_fermi_level_in_mid_gap_eV": null}, "ground_state": {"method": "r²SCAN", "program": "our DFT code", "energy_above_hull_meV_per_atom": 17, "magnetic_order": "none"}, "notes_on_the_results": {"notes": ["By its imaginary polar vibration the perfect crystal would distort at 0 K, and these numbers are for the undistorted form.", "The band edges are HSE06's, by our DFT code, 3.0 eV apart. Aligned by the mean electrostatic potential, HSE06's valence-band top lies 0.92 eV below r²SCAN's, and its conduction-band bottom 0.50 eV above r²SCAN's, whose gap is 1.62 eV with the supercell's settings. Unless it is said below, a deep level stays put while those edges move, so its depth changes by that edge's shift.", "The defect's levels aren't settled, since at a charge of +2, −2 and −4 the whole cell rearranged. Started from the same rearrangement, the perfect supercell falls by 1.30 eV in PBEsol, so at the search's rough settings the crystal itself isn't stable.", "The study goes on without counting those runs of the defect, so none of the numbers below is settled. That leaves no calculated state at a charge of −4, though one there may be stable. It may lie far lower, so any formation energy below may be far too high, and any charge beyond those that were calculated is a guess. Started from the distortion around one of the defect's states, the perfect supercell falls by 1.00 eV in PBEsol, and each state's energy may hold a gain of that kind. As the Fermi level rises through the gap, the defect's charge goes from +1 to 0, then −1, then −2. (+1/0) lies 1.26 eV above the valence-band top and 1.78 eV below the conduction-band bottom. (0/−1) lies 1.32 eV above the valence-band top and 1.72 eV below the conduction-band bottom. (−1/−2) lies 1.59 eV above the valence-band top and 1.45 eV below the conduction-band bottom.", "At a charge of −2, one O atom nearby moves 1.0 Å towards the site, and then has 1 O at 1.45 Å, while 10 other O atoms move 0.7 to 1.0 Å. At a charge of −1, with one unpaired electron and 81% of the atoms' spin on four O and one Ni, one O atom nearby moves 1.0 Å towards the site, and then has 1 O at 1.45 Å, while 10 other O atoms move 0.7 to 1.0 Å. At a charge of 0, with two unpaired electrons and 76% of the atoms' spin on four O and one Ni, one O atom nearby moves 1.1 Å towards the site, and then has 1 O at 1.42 Å, while 10 other O atoms move 0.7 to 1.1 Å. At a charge of +1, with three unpaired electrons and 73% of the atoms' spin on four O, one O atom nearby moves 1.2 Å towards the site, and then has 1 O at 1.41 Å, while 11 other O atoms move 0.6 to 1.1 Å.", "Formation energy, not settled: 4.46 eV with the Fermi level in mid-gap (3.41 eV at the valence-band top and 1.50 eV at the conduction-band bottom), with a chemical potential, counted from the element at 0 K, of −1.26 eV for Ni, in equilibrium with solid NiO from the Materials Project and solid Sr₉Ni₇O₂₁ from the Materials Project. By these energies the crystal can't form from O₂ at 1000 K and 1 bar (−1.10 eV for O), so the growth that needs the least of that gas is taken, whether or not it is the best.", "At a charge of −2 the defect can capture a hole from the valence-band top, which frees 1.59 eV. Its luminescence isn't settled, since its levels aren't, so these numbers are only for information. The atoms then move, by 2.0 amu^½ Å in mass-weighted distance, and give 0.61 eV to phonons, so the emission peaks at 0.98 eV. Of that relaxation, 0.36 eV is the correction for the cell's size, mostly for the ions' polarisation beyond it. The motion and its forces are only those within the cell. By the forces that set off that motion, the phonons' mean energy is 42 meV, and so the Huang–Rhys factor is 15. That makes the band 0.38 eV wide at half its height in the cold, and 0.46 eV at 300 K. The two states' parabolas cross 0.40 eV up, which is the classical barrier to capture without light. Any error in HSE06's gap passes into these energies.", "At a charge of +2, 0, −2 and −4 at least one starting structure didn't settle, or rearranged the whole cell, and is left out. At a charge of −2 or above, the vacancy's holes can bond the anions around it in many ways. So further starting structures brought those anions together, or moved one towards the empty site. The most promising new structures, if any, were also relaxed in r²SCAN, and count where it finds them clearly lower. A still lower one isn't ruled out.", "These further numbers aren't settled. States at a charge of +2, −2 and −4 aren't counted, since the whole cell rearranged. If they are counted, then by r²SCAN's own states, at +2, +1, 0, −1, −2 and −4, (+2/−2) lies 1.24 eV above the valence-band top, and (−2/−4) lies 1.28 eV above the valence-band top. A rearranged cell's energy may include the 1.30 eV that the perfect supercell gains too. The formation energy in mid-gap is then 3.60 eV, under the conditions of growth that favour the defect most.", "The remaining notes are on the crystal's structure and ground state.", "The crystal lies 17 meV per atom above another structure of this formula, one from our own calculations in space group Pnma."]}, "run_times": {"this_property": ["Our DFT code, r²SCAN single point (10 atoms, 5×5×5 k-mesh): 12 s on 4 vCPUs (Intel Xeon).", "Our DFT code, HSE06 single point with band energies (10 atoms, 5×5×5 k-mesh, bands at 3 k-points): 34 s on 16 vCPUs (AMD EPYC).", "Our DFT code, r²SCAN single point with band energies (10 atoms, 6×6×6 k-mesh, bands at 4 k-points): 20 s on 4 vCPUs (Intel Xeon).", "Our DFT code, r²SCAN DFPT Γ-point phonons, permittivity and Born charges with their ground state (10 atoms, 150 k-points, further k-points of its own for the field's response): 18 s on 16 vCPUs (AMD EPYC).", "pydefect, finite-size charge corrections, 35 runs: 3 to 14 s each on 4 vCPUs, summing to 2.9 min.", "Its runs, timed or not, include those on the perfect crystal, and any on an element, but not those behind its hull of competing phases."]}}